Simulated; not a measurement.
{"formula": "BaCa2Au4", "space_group": "Immm", "property": "Bader charges", "method": {"name": "r²SCAN, with Bader's analysis of the density", "program": "our DFT code", "known_error": "In our tests on over 100 crystals, our DFT code's and VASP's mean charges of an element differed by 0.01 e in the median, and by about 0.3 e at most, in perchlorates, where our DFT code's match a calculation with all the electrons."}, "notes": ["Sites are numbered by element in the order of the structure's list, and are given only where an element's atoms differ by 0.05 e or more.", "A Bader charge is not an oxidation state: in a salt it's usually smaller, and in an alloy it also counts how the atoms share the space.", "Our own script averages the atoms' charges, and gives any maximum of the density on a bond between two like atoms of a non-metal or metalloid to those atoms.", "Electrons between the atoms, as in an electride, count as an atom's unless the density has a maximum there.", "The values leave out spin–orbit coupling."], "structure": {"cell": {"a": 4.099, "b": 4.575, "c": 19.869}, "sites": [["Ba", "2a", 0, 0, 0], ["Ca", "4j", 0.5, 0, 0.3118], ["Au", "4i", 0, 0, 0.4274], ["Au", "4j", 0.5, 0, 0.1591]], "relaxed_in": "r²SCAN", "starting_structure": "a calculated one from the Alexandria database"}, "values": {"mean_charges_e": {"Ba": 1.35, "Ca": 1.42, "Au": -1.05}, "charges_of_unlike_sites_e": {"Au1": -0.87, "Au2": -1.23}, "mean_basin_volumes_Å3": {"Ba": 25.9, "Ca": 14.7, "Au": 32.8}}, "ground_state": {"method": "r²SCAN", "program": "our DFT code", "energy_above_hull_meV_per_atom": 2, "magnetic_order": "none"}, "run_times": {"this_property": ["Our DFT code, r²SCAN single point with Bader charges (7 atoms, 480 k-points): 24 s on 4 vCPUs (AMD EPYC)."]}}